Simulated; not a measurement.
{"formula": "CaMg2Al", "space_group": "Cmcm", "property": "orbital make-up of the electronic states", "method": {"name": "r²SCAN, with Löwdin's projections of the states", "program": "our DFT code", "known_error": "In our tests on 61 crystals, our DFT code and VASP agreed within 0.05 eV on a centre and 1 point on a share nine times in ten, but another choice of orbitals often changes a share by 10 to 60% of itself, and typically moves a centre by 0.1 eV, or by 0.3 for an early metal's d and 0.7 for a metal's p."}, "notes": ["Our DFT code projects the states on free atoms' orbitals, made orthogonal by Löwdin's method, and our own script averages over energy, so counts and shares are approximate.", "A shell's centre is the mean energy of the middle 80% of its filled states, over all its element's atoms, and its marks are the means around their 10% and 90% points. Its count includes its share of the bonds, so a formally empty shell has one too.", "Energies are from the Fermi level, and states are counted down to −17 eV. A shell may have gaps between its marks, so its centre is a mean and needn't be a level. Weight in a distant band can pull a mark far out, and the centre too.", "Densities of states are of both spins, and are converged to about 5%, except beside narrow peaks and in dips. Those at the Fermi level are averaged over about 0.1 eV, so beside a steep edge they take in its tail.", "The rest of the states lies in shells that aren't named, such as most elements' outer s, or in no orbital, as between the atoms. Most metals' empty p shells aren't projected on, so their neighbours' counts and shares take in part of that weight.", "The empty d shell of Ca is projected on for the shares, and not for the counts.", "The d shell of Ca is wide enough to take in part of the neighbours' states, so its weight at the Fermi level can be too high."], "structure": {"cell": {"a": 4.611, "b": 11.119, "c": 7.866}, "sites": [["Ca", "4c", 0, 0.0716, 0.25], ["Mg", "8f", 0, 0.3589, 0.0564], ["Al", "4c", 0, 0.7838, 0.25]], "relaxed_in": "r²SCAN", "starting_structure": "a calculated one from the Alexandria database"}, "values": {"filled_shells": {"Al 3p": {"electrons_per_atom": 3.8, "centre_eV": -1.72, "lower_mark_eV": -3.8, "upper_mark_eV": -0.3}}, "states_at_the_fermi_level_per_eV_per_atom": 0.45, "mean_states_per_eV_per_atom_in_ranges_from_the_fermi_level": {"−1.5 to 0 eV": 0.55, "−0.3 to 0 eV": 0.57, "0 to 0.3 eV": 0.38, "0 to 1.5 eV": 0.45}, "shares_at_the_fermi_level_percent": {"Al 3p": 40, "Ca 3d": 30, "the rest": 31}, "states_at_the_fermi_level_per_eV_per_atom_of_its_element": {"Ca 3d": 0.53, "Al 3p": 0.72}}, "ground_state": {"method": "r²SCAN", "program": "our DFT code", "energy_above_hull_meV_per_atom": 41, "magnetic_order": "none"}, "notes_on_the_results": {"notes": ["Within 1.5 eV of the Fermi level the density of states, per eV and atom and averaged over about 0.1 eV, is highest (0.82) at the upper end of that range. Within 1.5 eV of the Fermi level it is lowest (0.18) at +0.55 eV."]}, "run_times": {"this_property": ["Our DFT code, r²SCAN single point with density of states, 2 runs (8 atoms, 320 k-points, 2,304-point k-mesh for the density of states): 17 to 18 s each on 16 vCPUs (AMD EPYC).", "Of these, the runs added for the analysis of the shells (methods run: r²SCAN) used 4.5 vCPU-minutes.", "Of these, the runs added for the analysis of the Fermi level (methods run: r²SCAN) used 4.8 vCPU-minutes.", "A calculation may also rest on runs that weren't added for it."]}}